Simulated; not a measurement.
{"formula": "K2HfH6", "space_group": "P-62m", "property": "point defect", "of": {"defect": "Hf on K's site"}, "method": {"name": "HSE06 supercell at one k-point, with the atoms held where r²SCAN left them after a search in PBEsol, and corrected for its size", "program": "VASP 6.6.1, with our DFT code for the band gap and the permittivities, and pydefect 0.10.1 for the correction"}, "notes": ["Charges from +3 to −3 were calculated, in a supercell of 81 atoms whose images lie 9.8 Å apart. There, at one mean-value k-point, away from Γ, VASP relaxed 31 defect structures with PBEsol, and then, with r²SCAN, the best at each charge that the defect held. A relaxation stops, often at its first step in the second functional, once it is predicted to gain under 4 meV more in the first or 8 meV in the second, and that gain is counted. One that runs out of steps may have up to 50 meV left. The size correction (after Kumagai and Oba) uses a static permittivity of 5.9 to 8.9 by axis.", "Where Hf has a partly filled d or f shell, its levels are less sure, since its structures and spins come from semilocal functionals, and a hybrid too can misplace such a shell.", "Each charge's spin was chosen at a k-point that splits degenerate levels, and in PBEsol unless another came close there, so a higher one may be the true one. Only the nearest neighbours are listed, so longer bonds may be left out.", "The remaining notes are on the crystal's structure and ground state.", "The gap in r²SCAN is typically 20 to 30% too narrow, by our tests."], "caution": "Some of these results are doubtful; see the notes after them.", "values": {"host_band_gap_eV": 4.88, "stable_charges": [3, 2, 1, 0, -1], "transition_levels": [{"charges": "+3/+2", "above_valence_band_eV": 2.65, "below_conduction_band_eV": 2.23}, {"charges": "+2/+1", "above_valence_band_eV": 3.4, "below_conduction_band_eV": 1.49}, {"charges": "+1/0", "above_valence_band_eV": 3.5, "below_conduction_band_eV": 1.39}, {"charges": "0/-1", "above_valence_band_eV": 4.5, "below_conduction_band_eV": 0.39}]}, "structure": {"cell": {"a": 6.318, "c": 3.257}, "sites": [["K", "2c", "1/3", "2/3", 0], ["Hf", "1b", 0, 0, 0.5], ["H", "3f", 0.1972, 0, 0], ["H", "3g", 0.6916, 0, 0.5]], "relaxed_in": "r²SCAN", "starting_structure": "a guess, made by putting other elements into another crystal's structure, and relaxing or resizing it with learned potentials"}, "ground_state": {"method": "r²SCAN", "program": "our DFT code", "energy_above_hull_meV_per_atom": 0, "magnetic_order": "none"}, "notes_on_the_results": {"notes": ["VASP then ran HSE06 on six of the defect's structures and on the perfect cell, with the atoms held. Those are the states that were stable in r²SCAN or might become so, with any other spin that lay lowest in PBEsol but that neither of the two could hold, and the hybrid hasn't tested any other charge. The valence-band top is the perfect cell's highest level, moved by r²SCAN's step from its k-point to the true top, and the gap of 4.9 eV is HSE06's by our DFT code. These values leave out spin–orbit coupling, which narrows the ground state's gap by 0.10 eV.", "As the Fermi level rises through the gap, the defect's charge goes from +3 to +2, then +1, then 0, then −1. (+3/+2) lies 2.65 eV above the valence-band top and 2.23 eV below the conduction-band bottom. (+2/+1) lies 3.40 eV above the valence-band top and 1.49 eV below the conduction-band bottom. (+1/0) lies 3.50 eV above the valence-band top and 1.39 eV below the conduction-band bottom. (0/−1) lies 4.50 eV above the valence-band top and 0.39 eV below the conduction-band bottom.", "Counting from the valence-band top, the study from r²SCAN's energies, in the same gap, has (+3/+2) at 2.61 eV; (+2/+1) at 3.36 eV; (+1/0) at 3.51 eV; (0/−1) at 4.38 eV.", "At a charge of +3, it has 9 H at 2.06 to 2.13 Å, where K had 9 H at 2.64 to 2.73 Å, and 9 H atoms have moved 0.6 to 0.7 Å towards the defect's site. At a charge of +2, with one unpaired electron and 64% of the atoms' spin on one Hf, it has 9 H at 2.12 to 2.28 Å, where K had 9 H at 2.64 to 2.73 Å. At a charge of +1, with two unpaired electrons and 56% of the atoms' spin on one Hf, it has 8 H at 2.05 to 2.32 Å, where K had 9 H at 2.64 to 2.73 Å (of which 1 H is now 2.85 Å away), and lies 0.3 Å off the site. At a charge of 0, with three unpaired electrons and 66% of the atoms' spin on one Hf, it has 6 H at 1.98 to 2.30 Å, where K had 9 H at 2.64 to 2.73 Å (of which 3 H are now 3.45 to 3.56 Å away), and lies 1.0 Å off the site. At a charge of −1, with two unpaired electrons and 62% of the atoms' spin on one Hf, it has 6 H at 1.97 to 2.23 Å, where K had 9 H at 2.64 to 2.73 Å (of which 3 H are now 3.54 to 3.68 Å away), and lies 1.0 Å off the site.", "In r²SCAN another spin lay about as low at a charge of 0. The hybrid may not have been run with that spin, so such a charge may be more stable than it seems here.", "The charge +1 is stable by only 0.05 eV, which is within this method's error, so it may not be stable at all. HSE06 often makes so wide a gap too narrow, by a few tenths of an eV or, in the widest, by over 2 eV, so levels may lie further from one edge or both than is given, and one just inside the true gap may be missed."], "on_the_method": {"known_error": "This sort of defect wasn't checked systematically, but donors' levels deeper than 0.1 eV were 0.3 eV from measured ones on average, and anion vacancies' 0.5 eV."}}, "run_times": {"this_property": ["Our DFT code, r²SCAN single point (9 atoms, 112 k-points): 7 s on 4 vCPUs (Intel Xeon).", "Our DFT code, HSE06 single point with band energies (9 atoms, 54 k-points, bands at 4 k-points): 17 s on 16 vCPUs (Intel Xeon).", "Our DFT code, r²SCAN single point with band energies (9 atoms, 225 k-points, bands at 4 k-points): 13 s on 4 vCPUs (Intel Xeon).", "Our DFT code, r²SCAN DFPT Γ-point phonons, permittivity and Born charges with their ground state (9 atoms, 112 k-points, further k-points of its own for the field's response): 12 s on 16 vCPUs (Intel Xeon).", "pydefect, finite-size charge corrections, 37 runs: 1 to 4 s each on 4 vCPUs, summing to 82 s.", "Its runs, timed or not, include those on the perfect crystal, and the semilocal search for the defect's structures."]}}